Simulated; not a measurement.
{"formula": "BaCoN3", "space_group": "C2/m", "property": "effective masses", "method": {"name": "r²SCAN without spin–orbit coupling or phonons, as the bare bands' conductivity masses, averaged over each edge's carriers at 300 K", "program": "The DFT code and BoltzTraP2 26.3.1", "known_error": "We have no test on magnets or on bands as narrow as its electrons', whose masses depend strongly on the functional, and whose real carriers often hop as small polarons."}, "notes": ["A carrier's mass is the harmonic mean over directions.", "The distance to the next band is the least at one k-point, among the states within 0.1 eV of the edge.", "The masses are averaged over magnetic domains.", "The moments are held in their order, which a real crystal may have lost at 300 K. Another order, even of nearly the same energy, can halve or double a heavy mass.", "The remaining notes are on the crystal's structure and ground state.", "r²SCAN can choose the wrong magnetic order, or give one to a crystal that really has none."], "caution": "Some of these results are doubtful; see the notes after them.", "values": {"electron_mass_mₑ": 4.7, "electron_masses_by_direction_mₑ": {"at 6° from a": 2.7, "along b": 4.6, "at 6° from the normal to the ab plane": 19}, "electron_density_of_states_mass_mₑ": 5.8, "effective_density_of_conduction_states_at_300_K_per_cm3": 3.5e+20, "distance_to_the_next_conduction_band_of_its_spin_eV": 0.03, "hole_mass_mₑ": 1.4, "hole_masses_by_direction_mₑ": {"along c": 0.52, "normal to the bc plane": 4.5, "along b": 16}, "hole_density_of_states_mass_mₑ": 4.3, "effective_density_of_valence_states_at_300_K_per_cm3": 2.3e+20, "distance_to_the_next_valence_band_of_its_spin_eV": 0.0}, "structure": {"cell": {"a": 11.486, "b": 4.349, "c": 7.682, "beta": 100.87}, "sites": [["Ba", "4i", 0.1762, 0, 0.2788], ["Co", "4i", 0.4651, 0, 0.3585], ["N", "4i", 0.3541, 0, 0.993], ["N", "4i", 0.3803, 0, 0.533], ["N", "4i", 0.4032, 0, 0.1402]], "relaxed_in": "r²SCAN", "starting_structure": "a calculated one from the Open Quantum Materials Database"}, "ground_state": {"method": "r²SCAN", "program": "dft", "energy_above_hull_meV_per_atom": 0, "magnetic_order": "antiferromagnetic"}, "notes_on_the_results": {"notes": ["The gap of these bands, 0.53 eV, is well under HSE06's, 2.01, but HSE06 can overstate the gaps of such compounds, so either may be the nearer.", "The real crystal may be a metal, without these band edges.", "The magnetic cell is twice as large as the crystal's primitive cell. That folds the bands, so the next band can be the same one, brought from another wavevector.", "The remaining notes are on the crystal's structure and ground state.", "Without a U, the gap in r²SCAN of a compound with moments on an open d shell can be several times too narrow."]}, "run_times": {"this_property": ["r²SCAN single point with band energies, 6 runs (20 atoms, 120 k-points, spin-polarised): from 12 s (bands at 1 k-point) to 97 s (bands at 289 k-points) on 16 vCPUs (AMD EPYC), summing to 5.9 min.", "BoltzTraP2, band interpolation and Boltzmann transport (20 atoms, 8 bands, 610 irreducible k-points): 10 s on 4 vCPUs (Intel Xeon).", "Together these used 95 vCPU-minutes."]}}